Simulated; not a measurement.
{"material": "monolayer GaTe on Sn(100)", "family": "contacts to monolayer semiconductors", "design": {"channel": "GaTe", "contact": "Sn", "face": null}, "system": "monolayer GaTe on Sn(100)", "channel": "GaTe", "contact": "Sn", "contact_structure": "white tin", "contact_face": "(100)", "method": "One unstrained sheet on a slab of the contact, relaxed in r²SCAN+rVV10 by our DFT code, with 0.1 eV of Gaussian smearing, from a structure that the learned potential PET-MAD had chosen and relaxed. The free sheet's HSE06 band edges, with spin–orbit shifts from r²SCAN in VASP, are placed by the electrostatic potential at the sheet's innermost atoms. The values are the cells' weighted mean.", "check_against_measurements": {"summary": "Against published spectra of 18 monolayers on clean conductors (such as those of Bruix et al.), hole barriers were 0.20 eV off (root mean square, and 0.64 at worst), and the change from one channel to another 0.13 eV off, while three monolayer transistors' electron barriers (Xing et al. and Liu et al.) were 0.16 to 0.63 eV under the calculated ones. The change from one contact to another is much less sure: in those spectra it was 0.23 eV off, no better than predicting no change (0.20), and in devices, mostly of thicker flakes that were calculated as one sheet, it was 0.34 eV off against 0.42, a gain that rests on one laboratory's series, with only 5 of 14 large calculated changes measured at half their size or more. One more measured contact gave no result, as its relaxation didn't settle. A later comparison, with one spectrum each of MoSSe, WSSe, PtTe₂, phosphorene, arsenene and PbI₂ (such as that of Sakano et al.), was worse: their hole barriers were 0.38 eV off (0.73 for phosphorene), and a change of channel 0.41 eV, against 0.73 for predicting none. Beyond those, only the dichalcogenides of Mo and W, PtSe₂, InSe and GaSe were compared. The other properties, the metallic compounds and most of the other contacts weren't.", "properties": {"electron barrier": {"bar": "missed, with an error of 0.23 eV in a change of contact in spectra, against 0.20 for predicting no change, though it met the bar in devices and, over all the spectra, for a change of channel", "least_change_taken_as_resolved": "0.45 eV"}, "hole barrier": {"bar": "missed, with an error of 0.23 eV in a change of contact in spectra, against 0.20 for predicting no change, though it met the bar in devices and, over all the spectra, for a change of channel", "least_change_taken_as_resolved": "0.45 eV"}}, "failed": {"a barrier's change between two contacts, against spectra": "an error in a change of 0.23 eV, against a bar of 0.40 and 0.20 for predicting no change, though it beat that against devices"}}, "limits": "This is an ideal, clean and static contact to an undoped sheet, unlike a metal that is evaporated straight onto one. The free sheet's edges are moved rigidly, which leaves out the contact's screening of the gap and the mixing of their states. Barriers read from transistors can be far lower. Only pure Fe, Co and Ni have spin, and no charge density wave is looked for, though a contact's free top layer can relax into one. The sheet can shift one thin slab's work function by up to about 0.3 eV.", "definitions": "The electron barrier is the sheet's conduction edge less the Fermi level, and the hole barrier the Fermi level less its valence edge. The spacing is between the two facing planes of atoms. The work of separation parts the two without letting either relax.", "free_sheet": {"structure": "GaSe type", "lattice_A": [4.064, 4.064], "ionisation_energy_eV": 5.626, "electron_affinity_eV": 3.504}, "values": {"electron_barrier_eV": 0.643, "hole_barrier_eV": 1.479, "work_function_of_slab_underside_eV": 4.21, "vacuum_level_change_on_adding_sheet_eV": -0.054, "rigid_work_of_separation_J_per_m2": 0.32, "spacing_between_outer_planes_A": 3.569}, "cells": [{"contact_thickness": "4 planes", "contact_strains": [0.0104, -0.0278], "area_A2": 200.23, "weight": 0.5, "values": {"electron_barrier_eV": 0.63, "hole_barrier_eV": 1.493, "work_function_of_slab_underside_eV": 4.176, "vacuum_level_change_on_adding_sheet_eV": -0.037, "rigid_work_of_separation_J_per_m2": 0.335, "spacing_between_outer_planes_A": 3.537}, "largest_force_eV_per_A": 0.002, "structure_from_learned_potential": {"cell_A": [[-12.192, 7.039, 0.0], [-4.064, -14.078, 0.0], [0.0, 0.0, 31.352]], "symbols": ["Ga", "Ga", "Te", "Te", "Ga", "Ga", "Te", "Te", "Ga", "Ga", "Te", "Te", "Ga", "Ga", "Te", "Te", "Ga", "Ga", "Te", "Te", "Ga", "Ga", "Te", "Te", "Ga", "Ga", "Te", "Te", "Ga", "Ga", "Te", "Te", "Ga", "Ga", "Te", "Te", "Ga", "Ga", "Te", "Te", "Ga", "Ga", "Te", "Te", "Ga", "Ga", "Te", "Te", "Ga", "Ga", "Te", "Te", "Ga", "Ga", "Te", "Te", "Sn", "Sn", "Sn", "Sn", "Sn", "Sn", "Sn", "Sn", "Sn", "Sn", "Sn", "Sn", "Sn", "Sn", "Sn", "Sn", "Sn", "Sn", "Sn", "Sn", "Sn", "Sn", "Sn", "Sn", "Sn", "Sn", "Sn", "Sn", "Sn", "Sn", "Sn", "Sn", "Sn", "Sn", "Sn", "Sn", "Sn", "Sn", "Sn", "Sn", "Sn", "Sn", "Sn", "Sn", "Sn", "Sn", "Sn", "Sn", "Sn", "Sn", "Sn", "Sn", "Sn", "Sn", "Sn", "Sn", "Sn", "Sn", "Sn", "Sn", "Sn", "Sn", "Sn", "Sn", "Sn", "Sn", "Sn", "Sn", "Sn", "Sn", "Sn", "Sn", "Sn", "Sn", "Sn", "Sn", "Sn", "Sn", "Sn", "Sn", "Sn", "Sn", "Sn", "Sn", "Sn", "Sn", "Sn", "Sn"], "positions_A": [[-25.839, -14.136, 23.076], [-25.838, -14.132, 20.651], [-25.84, -11.793, 24.35], [-25.836, -11.797, 19.36], [-27.871, -10.621, 23.077], [-27.867, -10.629, 20.65], [-27.87, -8.274, 24.346], [-27.866, -8.278, 19.38], [-19.743, -17.654, 23.078], [-19.736, -17.651, 20.653], [-19.744, -15.311, 24.352], [-19.738, -15.314, 19.364], [-21.776, -14.14, 23.077], [-21.763, -14.142, 20.652], [-21.776, -11.793, 24.344], [-21.772, -11.8, 19.372], [-23.81, -10.621, 23.076], [-23.808, -10.632, 20.65], [-23.803, -8.272, 24.341], [-23.805, -8.279, 19.38], [-25.839, -7.097, 23.079], [-25.839, -7.102, 20.655], [-25.839, -4.751, 24.348], [-25.842, -4.762, 19.363], [-17.713, -14.14, 23.079], [-17.711, -14.141, 20.654], [-17.711, -11.791, 24.344], [-17.713, -11.797, 19.372], [-19.744, -10.617, 23.077], [-19.746, -10.619, 20.651], [-19.744, -8.27, 24.346], [-19.742, -8.279, 19.352], [-21.772, -7.097, 23.07], [-21.768, -7.111, 20.643], [-21.778, -4.752, 24.339], [-21.775, -4.756, 19.369], [-23.811, -3.583, 23.066], [-23.816, -3.59, 20.64], [-23.81, -1.236, 24.335], [-23.81, -1.235, 19.385], [-15.679, -10.618, 23.075], [-15.683, -10.624, 20.649], [-15.683, -8.271, 24.344], [-15.682, -8.282, 19.36], [-17.714, -7.101, 23.07], [-17.716, -7.114, 20.644], [-17.716, -4.753, 24.337], [-17.708, -4.754, 19.384], [-19.748, -3.577, 23.068], [-19.746, -3.577, 20.643], [-19.745, -1.235, 24.345], [-19.741, -1.231, 19.373], [-13.653, -7.098, 23.072], [-13.665, -7.098, 20.646], [-13.648, -4.755, 24.346], [-13.648, -4.753, 19.37], [-5.917, -11.468, 15.758], [-2.992, -5.649, 15.764], [-7.747, -8.918, 15.757], [-0.022, 0.064, 15.75], [-4.834, -3.108, 15.76], [-9.623, -6.348, 15.745], [-6.675, -0.584, 15.754], [-11.495, -3.765, 15.745], [-8.521, 1.947, 15.752], [-13.346, -1.186, 15.759], [-10.372, 4.525, 15.752], [-8.563, -2.959, 15.756], [-5.641, 2.867, 15.753], [-10.406, -0.414, 15.752], [-6.715, -5.491, 15.756], [-11.545, -8.674, 15.759], [-12.242, 2.155, 15.756], [-13.371, -6.136, 15.742], [-1.903, -2.304, 15.756], [-3.02, -10.605, 15.74], [-3.775, 0.285, 15.747], [-4.857, -8.027, 15.747], [-4.432, -8.64, 12.842], [-1.477, -2.881, 12.842], [-6.28, -6.08, 12.842], [-14.777, -4.16, 12.842], [-3.324, -0.321, 12.842], [-8.127, -3.52, 12.842], [-5.171, 2.238, 12.842], [-9.974, -0.961, 12.842], [-11.082, -9.28, 12.842], [-11.821, 1.599, 12.842], [-12.929, -6.72, 12.842], [-7.111, -0.001, 12.841], [-8.22, -8.32, 12.841], [-8.958, 2.558, 12.841], [-5.264, -2.561, 12.841], [-10.067, -5.76, 12.841], [-10.806, 5.118, 12.841], [-11.914, -3.201, 12.841], [-4.525, -13.439, 12.841], [-13.761, -0.641, 12.841], [-6.372, -10.88, 12.841], [-3.417, -5.12, 12.841], [-2.954, -5.761, 9.906], [-12.19, 7.037, 9.906], [-4.801, -3.202, 9.906], [-13.298, -1.282, 9.906], [-5.909, -11.52, 9.906], [-6.648, -0.642, 9.906], [-7.756, -8.961, 9.906], [-8.495, 1.918, 9.906], [-9.604, -6.401, 9.906], [-10.342, 4.477, 9.906], [-11.451, -3.842, 9.906], [-5.632, 2.877, 9.905], [-6.741, -5.442, 9.905], [-11.544, -8.641, 9.905], [-3.785, 0.318, 9.905], [-8.588, -2.882, 9.905], [-13.391, -6.081, 9.905], [-10.435, -0.322, 9.905], [-15.238, -3.522, 9.905], [-12.282, 2.237, 9.905], [-4.894, -8.001, 9.905], [-1.938, -2.242, 9.905], [-1.475, -2.883, 7.001], [-14.775, -4.162, 7.001], [-3.322, -0.323, 7.001], [-11.819, 1.596, 7.001], [-4.43, -8.642, 7.001], [-5.169, 2.236, 7.001], [-6.278, -6.082, 7.001], [-11.08, -9.282, 7.001], [-8.125, -3.523, 7.001], [-12.927, -6.722, 7.001], [-9.972, -0.963, 7.001], [-8.218, -8.322, 7.0], [-5.262, -2.563, 7.0], [-10.065, -5.762, 7.0], [-6.37, -10.882, 7.0], [-7.109, -0.004, 7.0], [-11.912, -3.203, 7.0], [-8.956, 2.556, 7.0], [-13.759, -0.643, 7.0], [-10.804, 5.116, 7.0], [-3.415, -5.123, 7.0], [-4.523, -13.441, 7.0]]}, "structure_after_dft": {"cell_A": [[-12.192, 7.039, 0.0], [-4.064, -14.078, 0.0], [0.0, 0.0, 31.352]], "symbols": ["Ga", "Ga", "Te", "Te", "Ga", "Ga", "Te", "Te", "Ga", "Ga", "Te", "Te", "Ga", "Ga", "Te", "Te", "Ga", "Ga", "Te", "Te", "Ga", "Ga", "Te", "Te", "Ga", "Ga", "Te", "Te", "Ga", "Ga", "Te", "Te", "Ga", "Ga", "Te", "Te", "Ga", "Ga", "Te", "Te", "Ga", "Ga", "Te", "Te", "Ga", "Ga", "Te", "Te", "Ga", "Ga", "Te", "Te", "Ga", "Ga", "Te", "Te", "Sn", "Sn", "Sn", "Sn", "Sn", "Sn", "Sn", "Sn", "Sn", "Sn", "Sn", "Sn", "Sn", "Sn", "Sn", "Sn", "Sn", "Sn", "Sn", "Sn", "Sn", "Sn", "Sn", "Sn", "Sn", "Sn", "Sn", "Sn", "Sn", "Sn", "Sn", "Sn", "Sn", "Sn", "Sn", "Sn", "Sn", "Sn", "Sn", "Sn", "Sn", "Sn", "Sn", "Sn", "Sn", "Sn", "Sn", "Sn", "Sn", "Sn", "Sn", "Sn", "Sn", "Sn", "Sn", "Sn", "Sn", "Sn", "Sn", "Sn", "Sn", "Sn", "Sn", "Sn", "Sn", "Sn", "Sn", "Sn", "Sn", "Sn", "Sn", "Sn", "Sn", "Sn", "Sn", "Sn", "Sn", "Sn", "Sn", "Sn", "Sn", "Sn", "Sn", "Sn", "Sn", "Sn", "Sn", "Sn"], "positions_A": [[-25.839, -14.137, 23.022], [-25.837, -14.124, 20.594], [-25.841, -11.796, 24.288], [-25.837, -11.792, 19.305], [-27.871, -10.625, 23.021], [-27.866, -10.624, 20.591], [-27.872, -8.278, 24.282], [-27.871, -8.276, 19.323], [-19.744, -17.655, 23.025], [-19.733, -17.647, 20.597], [-19.742, -15.314, 24.294], [-19.736, -15.31, 19.311], [-21.77, -14.142, 23.027], [-21.756, -14.136, 20.597], [-21.779, -11.799, 24.292], [-21.768, -11.796, 19.321], [-23.808, -10.629, 23.023], [-23.806, -10.633, 20.592], [-23.812, -8.28, 24.28], [-23.81, -8.279, 19.329], [-25.843, -7.1, 23.024], [-25.843, -7.102, 20.596], [-25.843, -4.756, 24.288], [-25.851, -4.757, 19.317], [-17.714, -14.139, 23.027], [-17.71, -14.137, 20.596], [-17.712, -11.797, 24.296], [-17.715, -11.792, 19.323], [-19.745, -10.622, 23.036], [-19.743, -10.62, 20.605], [-19.749, -8.276, 24.299], [-19.748, -8.284, 19.308], [-21.776, -7.11, 23.026], [-21.771, -7.12, 20.597], [-21.781, -4.757, 24.275], [-21.779, -4.762, 19.334], [-23.817, -3.587, 23.018], [-23.822, -3.59, 20.591], [-23.813, -1.236, 24.27], [-23.813, -1.233, 19.342], [-15.686, -10.62, 23.031], [-15.688, -10.619, 20.601], [-15.686, -8.273, 24.291], [-15.685, -8.28, 19.312], [-17.721, -7.111, 23.025], [-17.719, -7.12, 20.594], [-17.716, -4.757, 24.274], [-17.706, -4.758, 19.342], [-19.749, -3.583, 23.019], [-19.743, -3.579, 20.592], [-19.744, -1.238, 24.279], [-19.738, -1.229, 19.332], [-13.661, -7.1, 23.021], [-13.669, -7.092, 20.592], [-13.65, -4.755, 24.283], [-13.649, -4.749, 19.316], [-5.933, -11.439, 15.781], [-2.996, -5.669, 15.796], [-7.779, -8.9, 15.777], [-0.035, 0.085, 15.792], [-4.834, -3.114, 15.792], [-9.642, -6.338, 15.78], [-6.669, -0.578, 15.778], [-11.495, -3.761, 15.787], [-8.521, 1.96, 15.778], [-13.342, -1.194, 15.794], [-10.381, 4.538, 15.788], [-8.556, -2.96, 15.79], [-5.619, 2.83, 15.774], [-10.401, -0.415, 15.784], [-6.716, -5.504, 15.79], [-11.527, -8.708, 15.781], [-12.24, 2.138, 15.796], [-13.355, -6.162, 15.788], [-1.888, -2.328, 15.8], [-3.009, -10.631, 15.782], [-3.746, 0.26, 15.784], [-4.867, -8.057, 15.781], [-4.432, -8.64, 12.886], [-1.477, -2.881, 12.886], [-6.28, -6.08, 12.886], [-14.777, -4.16, 12.886], [-3.324, -0.321, 12.886], [-8.127, -3.52, 12.886], [-5.171, 2.238, 12.886], [-9.974, -0.961, 12.886], [-11.082, -9.28, 12.886], [-11.821, 1.599, 12.886], [-12.929, -6.72, 12.886], [-7.111, -0.001, 12.885], [-8.22, -8.32, 12.885], [-8.958, 2.558, 12.885], [-5.264, -2.561, 12.885], [-10.067, -5.76, 12.885], [-10.806, 5.118, 12.885], [-11.914, -3.201, 12.885], [-4.525, -13.439, 12.885], [-13.761, -0.641, 12.885], [-6.372, -10.88, 12.885], [-3.417, -5.12, 12.885], [-2.954, -5.761, 9.926], [-12.19, 7.037, 9.926], [-4.801, -3.202, 9.926], [-13.298, -1.282, 9.926], [-5.909, -11.52, 9.926], [-6.648, -0.642, 9.926], [-7.756, -8.961, 9.926], [-8.495, 1.918, 9.926], [-9.604, -6.401, 9.926], [-10.342, 4.477, 9.926], [-11.451, -3.842, 9.926], [-5.632, 2.877, 9.925], [-6.741, -5.442, 9.925], [-11.544, -8.641, 9.925], [-3.785, 0.318, 9.925], [-8.588, -2.882, 9.925], [-13.391, -6.081, 9.925], [-10.435, -0.322, 9.925], [-15.238, -3.522, 9.925], [-12.282, 2.237, 9.925], [-4.894, -8.001, 9.925], [-1.938, -2.242, 9.925], [-1.475, -2.883, 7.04], [-14.775, -4.162, 7.04], [-3.322, -0.323, 7.04], [-11.819, 1.596, 7.04], [-4.43, -8.642, 7.04], [-5.169, 2.236, 7.04], [-6.278, -6.082, 7.04], [-11.08, -9.282, 7.04], [-8.125, -3.523, 7.04], [-12.927, -6.722, 7.04], [-9.972, -0.963, 7.04], [-8.218, -8.322, 7.04], [-5.262, -2.563, 7.04], [-10.065, -5.762, 7.04], [-6.37, -10.882, 7.04], [-7.109, -0.004, 7.04], [-11.912, -3.203, 7.04], [-8.956, 2.556, 7.04], [-13.759, -0.643, 7.04], [-10.804, 5.116, 7.04], [-3.415, -5.123, 7.04], [-4.523, -13.441, 7.04]]}}, {"contact_thickness": "5 planes", "contact_strains": [0.0104, -0.0278], "area_A2": 200.23, "weight": 0.5, "values": {"electron_barrier_eV": 0.657, "hole_barrier_eV": 1.466, "work_function_of_slab_underside_eV": 4.244, "vacuum_level_change_on_adding_sheet_eV": -0.071, "rigid_work_of_separation_J_per_m2": 0.305, "spacing_between_outer_planes_A": 3.6}, "largest_force_eV_per_A": 0.01, "structure_from_learned_potential": {"cell_A": [[-12.192, 7.039, 0.0], [-4.064, -14.078, 0.0], [0.0, 0.0, 34.281]], "symbols": ["Ga", "Ga", "Te", "Te", "Ga", "Ga", "Te", "Te", "Ga", "Ga", "Te", "Te", "Ga", "Ga", "Te", "Te", "Ga", "Ga", "Te", "Te", "Ga", "Ga", "Te", "Te", "Ga", "Ga", "Te", "Te", "Ga", "Ga", "Te", "Te", "Ga", "Ga", "Te", "Te", "Ga", "Ga", "Te", "Te", "Ga", "Ga", "Te", "Te", "Ga", "Ga", "Te", "Te", "Ga", "Ga", "Te", "Te", "Ga", "Ga", "Te", "Te", "Sn", "Sn", "Sn", "Sn", "Sn", "Sn", "Sn", "Sn", "Sn", "Sn", "Sn", "Sn", "Sn", "Sn", "Sn", "Sn", "Sn", "Sn", "Sn", "Sn", "Sn", "Sn", "Sn", "Sn", "Sn", "Sn", "Sn", "Sn", "Sn", "Sn", "Sn", "Sn", "Sn", "Sn", "Sn", "Sn", "Sn", "Sn", "Sn", "Sn", "Sn", "Sn", "Sn", "Sn", "Sn", "Sn", "Sn", "Sn", "Sn", "Sn", "Sn", "Sn", "Sn", "Sn", "Sn", "Sn", "Sn", "Sn", "Sn", "Sn", "Sn", "Sn", "Sn", "Sn", "Sn", "Sn", "Sn", "Sn", "Sn", "Sn", "Sn", "Sn", "Sn", "Sn", "Sn", "Sn", "Sn", "Sn", "Sn", "Sn", "Sn", "Sn", "Sn", "Sn", "Sn", "Sn", "Sn", "Sn", "Sn", "Sn", "Sn", "Sn", "Sn", "Sn", "Sn", "Sn", "Sn", "Sn", "Sn", "Sn", "Sn", "Sn", "Sn", "Sn", "Sn", "Sn", "Sn", "Sn", "Sn", "Sn"], "positions_A": [[-25.837, -14.137, 26.006], [-25.836, -14.134, 23.581], [-25.837, -11.794, 27.281], [-25.833, -11.8, 22.289], [-27.868, -10.623, 26.005], [-27.865, -10.631, 23.579], [-27.868, -8.276, 27.275], [-27.863, -8.28, 22.309], [-19.74, -17.656, 26.008], [-19.734, -17.653, 23.583], [-19.742, -15.313, 27.282], [-19.735, -15.316, 22.294], [-21.773, -14.142, 26.006], [-21.761, -14.144, 23.581], [-21.774, -11.795, 27.274], [-21.77, -11.802, 22.3], [-23.808, -10.624, 26.005], [-23.805, -10.634, 23.58], [-23.801, -8.274, 27.27], [-23.802, -8.28, 22.309], [-25.837, -7.099, 26.009], [-25.836, -7.104, 23.585], [-25.836, -4.753, 27.278], [-25.839, -4.764, 22.293], [-17.711, -14.142, 26.007], [-17.708, -14.143, 23.583], [-17.709, -11.794, 27.274], [-17.711, -11.799, 22.302], [-19.742, -10.619, 26.006], [-19.744, -10.621, 23.58], [-19.742, -8.273, 27.276], [-19.739, -8.28, 22.282], [-21.77, -7.1, 25.999], [-21.765, -7.112, 23.573], [-21.775, -4.754, 27.269], [-21.773, -4.757, 22.298], [-23.809, -3.586, 25.996], [-23.813, -3.592, 23.57], [-23.808, -1.238, 27.265], [-23.808, -1.237, 22.315], [-15.676, -10.621, 26.005], [-15.681, -10.626, 23.579], [-15.68, -8.274, 27.275], [-15.679, -8.284, 22.29], [-17.712, -7.103, 26.001], [-17.714, -7.116, 23.574], [-17.713, -4.755, 27.267], [-17.706, -4.756, 22.315], [-19.746, -3.579, 25.999], [-19.744, -3.579, 23.573], [-19.742, -1.236, 27.275], [-19.739, -1.233, 22.304], [-13.651, -7.1, 26.002], [-13.663, -7.1, 23.577], [-13.645, -4.756, 27.276], [-13.646, -4.756, 22.299], [-5.925, -11.457, 18.694], [-2.997, -5.639, 18.698], [-7.754, -8.906, 18.692], [-0.029, 0.076, 18.685], [-4.839, -3.099, 18.695], [-9.63, -6.337, 18.681], [-6.68, -0.574, 18.688], [-11.502, -3.754, 18.682], [-8.528, 1.957, 18.687], [-13.353, -1.176, 18.695], [-10.378, 4.537, 18.686], [-8.56, -2.96, 18.69], [-5.638, 2.864, 18.684], [-10.405, -0.415, 18.687], [-6.713, -5.492, 18.687], [-11.542, -8.676, 18.695], [-12.24, 2.154, 18.692], [-13.368, -6.138, 18.677], [-1.901, -2.306, 18.689], [-3.017, -10.608, 18.675], [-3.772, 0.282, 18.681], [-4.854, -8.029, 18.681], [-4.432, -8.64, 15.777], [-1.477, -2.881, 15.777], [-6.28, -6.08, 15.777], [-14.777, -4.16, 15.777], [-3.324, -0.321, 15.777], [-8.127, -3.52, 15.777], [-5.171, 2.238, 15.777], [-9.974, -0.961, 15.777], [-11.082, -9.28, 15.777], [-11.821, 1.599, 15.777], [-12.929, -6.72, 15.777], [-7.111, -0.001, 15.777], [-8.22, -8.32, 15.777], [-8.958, 2.558, 15.777], [-5.264, -2.561, 15.777], [-10.067, -5.76, 15.777], [-10.806, 5.118, 15.777], [-11.914, -3.201, 15.777], [-4.525, -13.439, 15.777], [-13.761, -0.641, 15.777], [-6.372, -10.88, 15.777], [-3.417, -5.12, 15.777], [-2.954, -5.761, 12.848], [-12.19, 7.037, 12.848], [-4.801, -3.202, 12.848], [-13.298, -1.282, 12.848], [-5.909, -11.52, 12.848], [-6.648, -0.642, 12.848], [-7.756, -8.961, 12.848], [-8.495, 1.918, 12.848], [-9.604, -6.401, 12.848], [-10.342, 4.477, 12.848], [-11.451, -3.842, 12.848], [-5.632, 2.877, 12.848], [-6.741, -5.442, 12.848], [-11.544, -8.641, 12.848], [-3.785, 0.318, 12.848], [-8.588, -2.882, 12.848], [-13.391, -6.081, 12.848], [-10.435, -0.322, 12.848], [-15.238, -3.522, 12.848], [-12.282, 2.237, 12.848], [-4.894, -8.001, 12.848], [-1.938, -2.242, 12.848], [-1.475, -2.883, 9.904], [-14.775, -4.162, 9.904], [-3.322, -0.323, 9.904], [-11.819, 1.596, 9.904], [-4.43, -8.642, 9.904], [-5.169, 2.236, 9.904], [-6.278, -6.082, 9.904], [-11.08, -9.282, 9.904], [-8.125, -3.523, 9.904], [-12.927, -6.722, 9.904], [-9.972, -0.963, 9.904], [-8.218, -8.322, 9.904], [-5.262, -2.563, 9.904], [-10.065, -5.762, 9.904], [-6.37, -10.882, 9.904], [-7.109, -0.004, 9.904], [-11.912, -3.203, 9.904], [-8.956, 2.556, 9.904], [-13.759, -0.643, 9.904], [-10.804, 5.116, 9.904], [-3.415, -5.123, 9.904], [-4.523, -13.441, 9.904], [-12.188, 7.034, 7.001], [-13.296, -1.284, 7.001], [-5.907, -11.522, 7.001], [-10.34, 4.475, 7.001], [-2.952, -5.763, 7.001], [-7.754, -8.963, 7.001], [-4.799, -3.204, 7.001], [-9.602, -6.403, 7.001], [-6.646, -0.644, 7.001], [-11.449, -3.844, 7.001], [-8.493, 1.915, 7.001], [-6.739, -5.444, 7.0], [-3.783, 0.315, 7.0], [-8.586, -2.884, 7.0], [-4.892, -8.003, 7.0], [-5.63, 2.875, 7.0], [-10.433, -0.324, 7.0], [-11.542, -8.643, 7.0], [-12.28, 2.235, 7.0], [-13.389, -6.084, 7.0], [-1.936, -2.244, 7.0], [-15.236, -3.524, 7.0]]}, "structure_after_dft": {"cell_A": [[-12.192, 7.039, 0.0], [-4.064, -14.078, 0.0], [0.0, 0.0, 34.281]], "symbols": ["Ga", "Ga", "Te", "Te", "Ga", "Ga", "Te", "Te", "Ga", "Ga", "Te", "Te", "Ga", "Ga", "Te", "Te", "Ga", "Ga", "Te", "Te", "Ga", "Ga", "Te", "Te", "Ga", "Ga", "Te", "Te", "Ga", "Ga", "Te", "Te", "Ga", "Ga", "Te", "Te", "Ga", "Ga", "Te", "Te", "Ga", "Ga", "Te", "Te", "Ga", "Ga", "Te", "Te", "Ga", "Ga", "Te", "Te", "Ga", "Ga", "Te", "Te", "Sn", "Sn", "Sn", "Sn", "Sn", "Sn", "Sn", "Sn", "Sn", "Sn", "Sn", "Sn", "Sn", "Sn", "Sn", "Sn", "Sn", "Sn", "Sn", "Sn", "Sn", "Sn", "Sn", "Sn", "Sn", "Sn", "Sn", "Sn", "Sn", "Sn", "Sn", "Sn", "Sn", "Sn", "Sn", "Sn", "Sn", "Sn", "Sn", "Sn", "Sn", "Sn", "Sn", "Sn", "Sn", "Sn", "Sn", "Sn", "Sn", "Sn", "Sn", "Sn", "Sn", "Sn", "Sn", "Sn", "Sn", "Sn", "Sn", "Sn", "Sn", "Sn", "Sn", "Sn", "Sn", "Sn", "Sn", "Sn", "Sn", "Sn", "Sn", "Sn", "Sn", "Sn", "Sn", "Sn", "Sn", "Sn", "Sn", "Sn", "Sn", "Sn", "Sn", "Sn", "Sn", "Sn", "Sn", "Sn", "Sn", "Sn", "Sn", "Sn", "Sn", "Sn", "Sn", "Sn", "Sn", "Sn", "Sn", "Sn", "Sn", "Sn", "Sn", "Sn", "Sn", "Sn", "Sn", "Sn", "Sn", "Sn"], "positions_A": [[-25.836, -14.141, 25.997], [-25.838, -14.132, 23.569], [-25.838, -11.798, 27.26], [-25.837, -11.795, 22.286], [-27.868, -10.626, 25.997], [-27.868, -10.626, 23.568], [-27.869, -8.279, 27.257], [-27.871, -8.278, 22.298], [-19.742, -17.66, 25.998], [-19.736, -17.653, 23.57], [-19.74, -15.317, 27.264], [-19.738, -15.313, 22.29], [-21.769, -14.144, 26.0], [-21.761, -14.14, 23.571], [-21.774, -11.8, 27.263], [-21.771, -11.798, 22.294], [-23.804, -10.629, 25.998], [-23.805, -10.632, 23.568], [-23.807, -8.28, 27.254], [-23.809, -8.281, 22.3], [-25.838, -7.103, 25.998], [-25.841, -7.105, 23.569], [-25.838, -4.758, 27.26], [-25.846, -4.76, 22.292], [-17.71, -14.142, 26.0], [-17.71, -14.141, 23.571], [-17.709, -11.798, 27.266], [-17.713, -11.797, 22.296], [-19.741, -10.625, 26.005], [-19.743, -10.624, 23.575], [-19.744, -8.278, 27.266], [-19.745, -8.284, 22.288], [-21.773, -7.109, 25.998], [-21.772, -7.118, 23.569], [-21.777, -4.759, 27.252], [-21.777, -4.762, 22.304], [-23.81, -3.588, 25.993], [-23.817, -3.59, 23.565], [-23.808, -1.24, 27.248], [-23.811, -1.237, 22.31], [-15.68, -10.623, 26.002], [-15.685, -10.623, 23.572], [-15.68, -8.276, 27.262], [-15.684, -8.28, 22.291], [-17.715, -7.109, 25.999], [-17.717, -7.117, 23.57], [-17.712, -4.759, 27.252], [-17.709, -4.76, 22.31], [-19.744, -3.585, 25.996], [-19.744, -3.583, 23.568], [-19.741, -1.24, 27.255], [-19.74, -1.235, 22.304], [-13.653, -7.104, 25.996], [-13.662, -7.098, 23.567], [-13.647, -4.758, 27.257], [-13.648, -4.754, 22.294], [-5.926, -11.455, 18.693], [-2.985, -5.683, 18.708], [-7.773, -8.897, 18.688], [-0.023, 0.064, 18.703], [-4.823, -3.13, 18.705], [-9.636, -6.331, 18.694], [-6.663, -0.589, 18.692], [-11.49, -3.764, 18.702], [-8.514, 1.958, 18.686], [-13.337, -1.204, 18.706], [-10.369, 4.531, 18.697], [-8.577, -2.938, 18.702], [-5.625, 2.84, 18.682], [-10.42, -0.389, 18.694], [-6.732, -5.485, 18.699], [-11.539, -8.683, 18.69], [-12.256, 2.165, 18.704], [-13.377, -6.13, 18.697], [-1.906, -2.311, 18.711], [-3.028, -10.606, 18.689], [-3.761, 0.266, 18.695], [-4.879, -8.039, 18.688], [-4.432, -8.64, 15.775], [-1.477, -2.881, 15.775], [-6.28, -6.08, 15.775], [-14.777, -4.16, 15.775], [-3.324, -0.321, 15.775], [-8.127, -3.52, 15.775], [-5.171, 2.238, 15.775], [-9.974, -0.961, 15.775], [-11.082, -9.28, 15.775], [-11.821, 1.599, 15.775], [-12.929, -6.72, 15.775], [-7.111, -0.001, 15.774], [-8.22, -8.32, 15.774], [-8.958, 2.558, 15.774], [-5.264, -2.561, 15.774], [-10.067, -5.76, 15.774], [-10.806, 5.118, 15.774], [-11.914, -3.201, 15.774], [-4.525, -13.439, 15.774], [-13.761, -0.641, 15.774], [-6.372, -10.88, 15.774], [-3.417, -5.12, 15.774], [-2.954, -5.761, 12.848], [-12.19, 7.037, 12.848], [-4.801, -3.202, 12.848], [-13.298, -1.282, 12.848], [-5.909, -11.52, 12.848], [-6.648, -0.642, 12.848], [-7.756, -8.961, 12.848], [-8.495, 1.918, 12.848], [-9.604, -6.401, 12.848], [-10.342, 4.477, 12.848], [-11.451, -3.842, 12.848], [-5.632, 2.877, 12.847], [-6.741, -5.442, 12.847], [-11.544, -8.641, 12.847], [-3.785, 0.318, 12.847], [-8.588, -2.882, 12.847], [-13.391, -6.081, 12.847], [-10.435, -0.322, 12.847], [-15.238, -3.522, 12.847], [-12.282, 2.237, 12.847], [-4.894, -8.001, 12.847], [-1.938, -2.242, 12.847], [-1.475, -2.883, 9.92], [-14.775, -4.162, 9.92], [-3.322, -0.323, 9.92], [-11.819, 1.596, 9.92], [-4.43, -8.642, 9.92], [-5.169, 2.236, 9.92], [-6.278, -6.082, 9.92], [-11.08, -9.282, 9.92], [-8.125, -3.523, 9.92], [-12.927, -6.722, 9.92], [-9.972, -0.963, 9.92], [-8.218, -8.322, 9.92], [-5.262, -2.563, 9.92], [-10.065, -5.762, 9.92], [-6.37, -10.882, 9.92], [-7.109, -0.004, 9.92], [-11.912, -3.203, 9.92], [-8.956, 2.556, 9.92], [-13.759, -0.643, 9.92], [-10.804, 5.116, 9.92], [-3.415, -5.123, 9.92], [-4.523, -13.441, 9.92], [-12.188, 7.034, 7.005], [-13.296, -1.284, 7.005], [-5.907, -11.522, 7.005], [-10.34, 4.475, 7.005], [-2.952, -5.763, 7.005], [-7.754, -8.963, 7.005], [-4.799, -3.204, 7.005], [-9.602, -6.403, 7.005], [-6.646, -0.644, 7.005], [-11.449, -3.844, 7.005], [-8.493, 1.915, 7.005], [-6.739, -5.444, 7.005], [-3.783, 0.315, 7.005], [-8.586, -2.884, 7.005], [-4.892, -8.003, 7.005], [-5.63, 2.875, 7.005], [-10.433, -0.324, 7.005], [-11.542, -8.643, 7.005], [-12.28, 2.235, 7.005], [-13.389, -6.084, 7.005], [-1.936, -2.244, 7.005], [-15.236, -3.524, 7.005]]}}], "run_times": ["starting structure from the learned potential PET-MAD, 2 runs (144 to 166 atoms): 51 to 54 s each on 16 vCPUs (AMD EPYC).", "r²SCAN+rVV10 relaxation in our DFT code, 2 runs (144 to 166 atoms): 985 to 1,111 s each on 60 vCPUs (AMD EPYC).", "r²SCAN+rVV10 single point in our DFT code, 2 runs (144 to 166 atoms): 286 to 376 s each on 60 vCPUs (AMD EPYC).", "r²SCAN+rVV10 single points on the whole and its two parts in our DFT code, 2 runs (144 to 166 atoms): 440 to 661 s each on 60 vCPUs (Intel Xeon)."]}